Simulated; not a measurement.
{"formula": "ZrTa3Ru4", "space_group": "Pmmm", "property": "Mössbauer parameters", "of": {"nucleus": "99Ru"}, "method": {"name": "r²SCAN", "program": "dft", "known_error": "In our tests its isomer shifts missed 11 measured ones by 0.06 mm/s on average, of a range of 1.9."}, "notes": ["The parameters are for atoms at rest. Velocities are for the γ ray of 89.4 keV. The coupling is eQVzz, for the excited level's tabulated quadrupole moment Q of +231 mb (Stone, IAEA, INDC(NDS)-0833, 2021). A site's number counts its element's sites in the structure's order.", "The hyperfine field rests on the calculated magnetic order, leaves out its orbital and dipolar parts, which can be as large, and isn't given as a value. In our tests on two oxides, with parallel spins, it was 0.9 and 2.9 times the measured one.", "The isomer shift is against Ru metal, from the density at the nucleus by a straight line that is fitted to the measured shifts of 11 sites. Four of those are complex ions, which we calculated in salts of our own choice. We haven't compared this nucleus's calculated couplings with measured ones.", "Spin–orbit coupling is left out, which can move the gradients at and beside Ta. In our tests it moved some heavy elements' by next to nothing, and Bi's in Bi₂Se₃ by over half.", "The gradients are those of the magnetic state, whose order, uneven filling of the orbitals or slight distortion can give a site a gradient or an asymmetry that the structure's symmetry forbids.", "The remaining notes are on the crystal's structure and ground state.", "The magnetic orders were compared without spin–orbit coupling, which is strong on Ru, and can change which is lowest."], "caution": "The crystal's structure or ground state is in some doubt; see the notes after the results.", "structure": {"cell": {"a": 3.115, "b": 4.541, "c": 9.13}, "sites": [["Zr", "1a", 0, 0, 0], ["Ta", "1c", 0, 0, 0.5], ["Ta", "2r", 0, 0.5, 0.2485], ["Ru", "1f", 0.5, 0.5, 0], ["Ru", "1h", 0.5, 0.5, 0.5], ["Ru", "2s", 0.5, 0, 0.2657]], "relaxed_in": "r²SCAN", "starting_structure": "a calculated one from the Alexandria database"}, "values": {"sites": {"Ru1": {"isomer_shift_mm_per_s": 0.07, "quadrupole_coupling_mm_per_s": 0.46, "Vzz_1e21_V_per_m2": 5.99, "asymmetry": 0.74, "Vzz_axis": "along b", "contact_hyperfine_field_T": null}, "Ru2": {"isomer_shift_mm_per_s": -0.07, "quadrupole_coupling_mm_per_s": -0.12, "Vzz_1e21_V_per_m2": -1.55, "asymmetry": 0.64, "Vzz_axis": "along c", "contact_hyperfine_field_T": null}, "Ru3": {"isomer_shift_mm_per_s": -0.01, "quadrupole_coupling_mm_per_s": 0.23, "Vzz_1e21_V_per_m2": 2.99, "asymmetry": 0.32, "Vzz_axis": "along c", "contact_hyperfine_field_T": null}}, "mean_isomer_shift_mm_per_s": 0.0}, "ground_state": {"method": "r²SCAN", "program": "dft", "energy_above_hull_meV_per_atom": 76, "magnetic_order": "ferromagnetic", "kind_of_order_is_decided_in_this_method": false}, "notes_on_the_results": {"notes": ["At Ru1 the calculation gives a contact hyperfine field of +19.4 T, counted as positive along the crystal's net spin moment.", "At Ru2, a coarser mesh of k-points changes the quadrupole coupling by 0.01 mm/s.", "At Ru2 the calculation gives a contact hyperfine field of +1.8 T, counted as positive along the crystal's net spin moment.", "At Ru3 the calculation gives a contact hyperfine field of +4.2 T, counted as positive along the crystal's net spin moment.", "By Löwdin's projections, Ru1's d orbitals hold 7.39 electrons, and dxy + dx²−y² − (dxz + dyz)/2 − dz² is −0.07, with z along the axis of Vzz; Ru2's d orbitals hold 7.33 electrons, and dxy + dx²−y² − (dxz + dyz)/2 − dz² is +0.01, with z along the axis of Vzz; Ru3's d orbitals hold 7.36 electrons, and dxy + dx²−y² − (dxz + dyz)/2 − dz² is −0.03, with z along the axis of Vzz. These counts move charge from anions to cations, so they compare only between sites with like neighbours, and to about 0.03 electron. A positive imbalance makes Vzz more positive, but uneven p orbitals, which aren't counted, often outweigh it.", "The remaining notes are on the crystal's structure and ground state.", "The magnetic order is undecided, since the lowest states are too close to rank with confidence. DFT often gives a metal weak moments that the real one lacks, so this one's may not be real."]}, "run_times": {"this_property": ["r²SCAN single point with electric field gradients, 2 runs (8 atoms, spin-polarised): 39 s (2,964 k-points) and 39 s (1,400 k-points) on 16 vCPUs (AMD EPYC).", "r²SCAN single point (8 atoms, 672 k-points, spin-polarised): 39 s on 16 vCPUs (AMD EPYC).", "Together these used 31 vCPU-minutes."]}}